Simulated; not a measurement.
{"formula": "Ba2LaYS4", "space_group": "P2/m", "property": "optical response and colour of a metal", "method": {"name": "r²SCAN+rVV10", "program": "dft", "known_error": "In our tests on 21 metals, its reflectance near 633 nm missed the measured one by 4 percentage points in the median, but by 19 to 28 in copper, TiN and AuAl₂, and in an earlier test by 38 in VN."}, "notes": ["The spectrum is that of independent particles, without local fields or spin–orbit coupling. The free electrons' damping isn't calculated, but taken as 0.1 eV. The transitions between bands are smeared by 0.1 eV, and their lifetimes, which would smooth peaks and dips, are left out.", "A reflectance is a flat surface's at normal incidence, and the colour is that of its mirror reflection in daylight. They and ε are means over polarisations. The film is free-standing and has that mean ε, and the sunlight is AM1.5G. The sphere is far smaller than the wavelength, and a value for a range is a mean over photon energy. The dip is the lowest clear local minimum from 390 to 750 nm, and its place is only rough.", "r²SCAN+rVV10 misplaces the f levels of La, so the transitions from or to them are unreliable.", "The lowest plasmon is taken as the first energy at which ε₁ rises through zero with an ε₂ under 2, or under 5 if that zero is sharp. The strongest peak of energy loss can lie far higher."], "values": {"unscreened_plasma_energy_of_free_electrons_eV": 4.14, "least_unscreened_plasma_energy_over_polarisations_eV": 4.07, "polarisation_of_plasmon_and_onset": "none, as they are those of the mean ε", "lowest_plasmon_eV": 1.9, "interband_onset_eV": null, "width_of_clear_window_above_plasmon_eV": 0.13, "reflectance_percent": {"450 nm": 6, "550 nm": 6, "633 nm": 12, "650 nm": 17}, "permittivity_at_633_nm": {"ε1": 0.31, "ε2": 1.1}, "dip_in_reflectance": {"wavelength_nm": 510, "reflectance_percent": 4}, "interband_ε2": {"0.5 eV": 6.7, "0.75 eV": 2.6, "1 eV": 1.4, "1.25 eV": 0.76, "1.5 eV": 0.57, "2 eV": 0.95, "3 eV": 0.35, "5 eV": 4.1}, "colour_CIELAB": {"L*": 31, "a*": 17, "b*": 1, "C*": 17}, "sunlight_absorbed_by_an_opaque_piece_percent": 52, "daylight_through_a_10_nm_film_percent": 88, "width_of_hyperbolic_range_eV": 0.0, "absorption_of_a_small_sphere_in_water_um2_per_um3": {"400 to 700 nm": 9.3, "700 to 1350 nm": 40}, "mean_interband_ε2_from_800_to_2500_nm": 1.9}, "structure": {"cell": {"a": 7.261, "b": 4.179, "c": 7.508, "beta": 108.65}, "sites": [["Ba", "1a", 0, 0, 0], ["Ba", "1e", 0.5, 0.5, 0], ["La", "1f", 0, 0.5, 0.5], ["Y", "1g", 0.5, 0, 0.5], ["S", "2m", 0.2512, 0, 0.7204], ["S", "2n", 0.2718, 0.5, 0.285]], "relaxed_in": "r²SCAN+rVV10", "starting_structure": "a calculated one from the Alexandria database"}, "ground_state": {"method": "r²SCAN+rVV10", "program": "dft", "energy_above_hull_meV_per_atom": 29, "magnetic_order": "none"}, "notes_on_the_results": {"notes": ["The free electrons' plasma energy is 4.14 eV (4.3 nearly perpendicular to the bc plane, 4.1 along b and 4.1 at 5° from c). With the transitions between bands, the lowest plasmon lies at 1.90 eV, where the mean ε₁ rises through zero and ε₂, with the free electrons' part, is 1.1.", "Up to 8 eV, the mean ε₂ of the transitions between bands has a local peak of 1.1 at 2.2 eV. It is already over 1 at 0.3 eV, the lowest energy that is looked at, so no onset is given. But it falls under 1 higher up. Counting only energies below 5 eV, it stays there longest from 2.28 eV, and that stretch ends at 3.68 eV. It stays under 1 from the plasmon up to 2.03 eV, which is a clear window of 0.13 eV.", "At 633 nm, depending on the polarisation, the reflectance runs from 9 to 16%, a contrast of 6 points by the unrounded values.", "Between 0.5 and 5 eV, a small sphere of it in water absorbs with its most prominent peak at 1.51 eV, where its cross-section for each volume is 152 μm² per μm³ and ε is −3.3 + 0.82i for the polarisation that absorbs most. The sphere's plasmon needs ε₁ near −3.5 and a small ε₂.", "From 7.64 eV to 7.97 eV, ε₁ is negative for one polarisation and positive for another, and that is the widest of several such stretches. But to count as hyperbolic it has to be larger in size than ε₂ in both, and no such range is 0.05 eV wide. Within that stretch it comes nearest at 7.83 eV, where ε is −0.52 + 6.9i at 6° from a and 0.54 + 7.3i nearly perpendicular to the ab plane."]}, "run_times": {"this_property": ["r²SCAN+rVV10 single point with independent-particle optics (8 atoms, 294 k-points, 147-point k-mesh for the optics, 121 bands, k·p interpolation between the k-points): 31 s on 16 vCPUs (AMD EPYC)."]}}